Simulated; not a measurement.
{"formula": "La4GaGe3", "space_group": "Pmm2", "property": "magnetic ground state among collinear orders", "method": {"name": "r²SCAN", "program": "dft", "known_error": "On metals with no moment on V to Ni or in an f shell in our tests, it told rightly whether a magnet has a net moment or is an antiferromagnet in 4 of 7, gave moments to 7 of 18 that have no magnetic order, and made weak magnets' moments several times too large. Its competing phases and elements may have used any of our builds. Put on one zero, their energies agreed within 0.13 meV per atom in nine of ten, but about one magnetic run in fifty ended in another state."}, "notes": ["The moments are spins alone, and a site's is that within a sphere whose radius is about 0.4 of its atom's shortest bond.", "A label such as La1 counts that element's sites, in the structure's order.", "r²SCAN can give a metal moments that are too large, or that the real one lacks, and can choose the wrong order."], "caution": "Some of these results are doubtful; see the notes after them.", "values": {"magnetic_order": "antiferromagnetic", "kind_of_order_is_decided_in_this_method": true, "net_moment_μB_per_formula_unit": 0.0, "site_moments_μB": {"La1": [0.17, -0.17], "La2": [0.18, -0.18], "La3": [0.17, -0.17], "La4": [0.18, -0.18]}, "list_of_orders": [{"order": "the ground state's order (spins opposed in none of the La2–La4 pairs at 3.85 Å and all of the La1–La3 pairs at 3.85 Å)", "energy_meV_per_magnetic_atom": -6.8}, {"order": "spins opposed in all of the La2–La4 pairs at 3.85 Å and all of the La1–La3 pairs at 3.85 Å (0.2 μB on only 3/4 of the La)", "energy_meV_per_magnetic_atom": -3.2}, {"order": "parallel spins", "energy_meV_per_magnetic_atom": 0}]}, "structure": {"cell": {"a": 4.163, "b": 4.573, "c": 11.476}, "sites": [["La", "1a", 0, 0, 0], ["La", "1b", 0, 0.5, 0.4996], ["La", "1c", 0.5, 0, 0.2822], ["La", "1d", 0.5, 0.5, 0.7816], ["Ga", "1a", 0, 0, 0.7104], ["Ge", "1b", 0, 0.5, 0.2148], ["Ge", "1c", 0.5, 0, 0.5695], ["Ge", "1d", 0.5, 0.5, 0.0674]], "relaxed_in": "r²SCAN", "starting_structure": "a calculated one from the Alexandria database"}, "ground_state": {"method": "r²SCAN", "program": "dft", "energy_above_hull_meV_per_atom": 40}, "notes_on_the_results": {"notes": ["By their coarse meshes of k-points, the list's energies can be several meV off.", "Spins are opposed in all of the La1–La3 pairs at 3.85 Å and in none of the La2–La3 pairs at 3.97 Å.", "This is the lowest state found from 29 collinear starts. The list's distances and energies, per La, are from rougher runs with fewer k-points, on the structure relaxed from parallel spins. With the full k-points, and relaxed only where that promised a gain, this state lies 6.7 meV per La below parallel spins. Relaxing this order promised next to no gain, so its structure is the one to which the parallel start relaxed. The list leaves out further states, from +0.2 up."]}}